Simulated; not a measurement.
{"formula": "Bi3NiMn2O9", "space_group": "C2/c", "property": "magnetic ground state among collinear orders", "method": {"name": "r²SCAN+U (U = 2.4 eV on Ni and 1.7 eV on Mn)", "program": "dft", "known_error": "On oxides and halides with a U in our tests, it told rightly whether a magnet has a net moment or is an antiferromagnet in 158 of 184, missed measured ordered moments by 0.3 μB on average, and gave an order to 10 of 11 that really have none. Its competing phases and elements may have used any of our builds. Put on one zero, their energies agreed within 0.13 meV per atom in nine of ten, but about one magnetic run in fifty ended in another state."}, "notes": ["The moments are spins alone, and a site's is that within a sphere whose radius is about 0.4 of its atom's shortest bond.", "The values with spin–orbit coupling rest on a further run, with no atom moved and the spins started along c. All the others leave it out.", "The polarisation is averaged over about 0.1 eV."], "caution": "Some of these results are doubtful; see the notes after them.", "structure": {"cell": {"a": 9.452, "b": 5.614, "c": 13.276, "beta": 89.23}, "sites": [["Bi", "4e", 0, 0.0339, 0.25], ["Bi", "8f", 0.179, 0.482, 0.4262], ["Ni", "4a", 0, 0, 0], ["Mn", "8f", 0.1618, 0.4937, 0.1687], ["O", "4e", 0, 0.5828, 0.25], ["O", "8f", 0.0422, 0.2501, 0.1049], ["O", "8f", 0.1189, 0.2514, 0.5678], ["O", "8f", 0.1877, 0.0847, 0.9237], ["O", "8f", 0.2153, 0.2333, 0.2638]], "relaxed_in": "r²SCAN+U (U = 2.4 eV on Ni and 1.7 eV on Mn)", "starting_structure": "a calculated one from the Materials Project"}, "values": {"magnetic_order": "ferromagnetic", "kind_of_order_is_decided_in_this_method": false, "net_moment_μB_per_formula_unit": 9.0, "magnetisation_T": 0.6, "site_moments_μB": {"Ni": 1.63, "Mn": 3.15}, "spin_polarisation_at_fermi_level_percent": 100, "whole_band_gap_of_the_insulating_spin_eV": 1.9, "with_spin_orbit": {"sizes_of_spin_moments_μB": {"Ni": 1.63, "Mn": 3.14}, "net_spin_moment_μB_per_formula_unit": 8.99}, "without_it_on_the_same_k_points": {"sizes_of_spin_moments_μB": {"Ni": 1.63, "Mn": 3.14}, "net_spin_moment_μB_per_formula_unit": 9.0}, "list_of_orders": [{"order": "parallel spins", "energy_meV_per_magnetic_atom": 0}, {"order": "spins opposed in half of the Mn–Mn pairs at 3.72 Å, 1/4 of the Mn–Ni pairs at 3.88 Å, none of the Mn–Mn pairs at 3.93 Å and none of the Mn–Ni pairs at 3.94 Å", "energy_meV_per_magnetic_atom": 12.9}, {"order": "spins opposed in all of the Mn–Mn pairs at 3.72 Å, half of the Mn–Ni pairs at 3.88 Å, none of the Mn–Mn pairs at 3.93 Å and none of the Mn–Ni pairs at 3.94 Å", "energy_meV_per_magnetic_atom": 27}, {"order": "Mn opposed to Ni (spins opposed in none of the Mn–Mn pairs at 3.72 Å, all of the Mn–Ni pairs at 3.88 Å, none of the Mn–Mn pairs at 3.93 Å and all of the Mn–Ni pairs at 3.94 Å)", "energy_meV_per_magnetic_atom": 51}, {"order": "spins opposed in all of the Mn–Mn pairs at 3.72 Å, all of the Mn–Ni pairs at 3.88 Å, all of the Mn–Mn pairs at 3.93 Å and all of the Mn–Ni pairs at 3.94 Å", "energy_meV_per_magnetic_atom": 188}]}, "ground_state": {"method": "r²SCAN+U", "program": "dft", "energy_above_hull_meV_per_atom": 68}, "notes_on_the_results": {"notes": ["By their coarse meshes of k-points, the list's energies can be several meV off.", "The magnetic order is undecided, since the lowest states are too close to rank with confidence. One of them has opposed spins and no net moment, and the values are for another. The pairs that O bridges at over 140° are Mn–O–Mn at 3.72 Å (150°) and 3.93 Å (158°); and Mn–O–Ni at 3.88 Å (151 to 154°) and 3.94 Å (156°).", "This is the lowest state found from 12 collinear starts. The list's distances and energies, per Ni or Mn atom, are from rougher runs with fewer k-points, on the structure relaxed from parallel spins. With the two compared states relaxed and with the full k-points, the best other state lies within 0.1 meV per Ni or Mn atom of it. The best other state turns over less often than the simplest orders do, as with two layers up and two down, or unevenly, as with one spin in four. Against parallel spins, the lowest of the simplest lies at +22 meV per Ni or Mn atom with the full k-points. The gap depends on the order: in r²SCAN+U and on the same k-points, another state, with opposed spins and no net moment, has a gap of 0.37 eV. The list leaves out further states, from +28 up.", "The electrons with a U may settle in several states, and this is the lowest that a search found in this cell.", "It is a half-metal, with its gap in the minority spin.", "The crystal comes out as a metal with its U, which suits insulators: a U favours moments, and an order of charges or orbitals that would open a gap can be missed."]}}